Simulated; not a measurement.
{"property": "migration barrier of a dopant or an impurity", "host": "InGaAs2", "host_structure": "ordered zinc-blende", "guest": "Li", "defect": "interstitial Li", "charge": 1, "unpaired_electrons": 0, "choice_of_charge": "Only this charge was tried. It needn't be the stable one at a given Fermi level.", "definition": "The highest point of the lowest path that was found on which the guest can travel without end in at least one direction, counted from the defect's lowest form (a form is a relaxed local minimum), at a fixed charge and spin. As for diffusion in equilibrium, the path needn't pass through that form, though a guest that starts there has to get out of it first. The guest may take a host atom's site while that atom stays beside it (within 3.3 Å for the lowest form, unless the path has a lower one, and about 4.7 Å on the way, or 0.3 Å more in the larger cell). It leaves out the energy to form the defect, and any trapping at others.", "method": "Plane-wave PAW DFT in our DFT code, on the host's r²SCAN lattice, with the supercell fixed and all atoms free. Forms were relaxed from many starts and joined by climbing-image elastic bands, in r²SCAN at 420 eV, in 64 sites with 2×2×2 k-points. The search then went on from its low forms and hops in 144 sites with one mean-value k-point. In all it took 78 relaxations and 21 bands in r²SCAN. r²SCAN's barrier is from single points on the deciding structures, at 520 eV with 2×2×2 k-points. HSE06's adds to each of those the change from r²SCAN to HSE06 in the 64-site cell, where both relaxed the forms and the bands. HSE06 had no search of its own. The barrier has no spin polarisation. Single points at 420 eV, with the searches' k-points, then tested the lowest form and the highest saddle against r²SCAN's triplet and, if that lay under 2.5 eV above, against a start with opposite spins. Warnings about magnetism can come from those. A charged cell has a uniform background, and no correction, which would nearly cancel in a barrier. There is no zero-point, thermal, spin–orbit or added dispersion term.", "known_errors": "Against measured barriers of interstitials, r²SCAN missed 13 in covalent semiconductors, mostly silicon, by 0.11 eV on average (at worst 0.75 too low); 5 of H, Li and He in TiO₂, SnO₂ and In₂O₃ by 0.42 eV on average (at worst 1.15 too low); and 10 loosely measured ones, most in nitrides, by 0.43 eV on average (at worst 1.15 too low). HSE06 did about as well. None was of a halogen or in HfO₂, ZrO₂ or Al₂O₃, and a measured barrier can include trapping or be along a harder direction. The search can miss a lower form or path. A second one, with other random starts and twice the effort, moved 3 of 97 barriers by over 0.1 eV. VASP, on the same structures, came within 0.02 eV of 18 r²SCAN barriers of closed-shell defects in hosts with a gap, on average, and 0.11 at worst.", "migration_barrier_eV": {"r2SCAN": 0.52, "HSE06": 0.52}, "r2SCAN_barrier_is_for_travel": "within the (0 0 1) plane", "directions": {"about": "These are r²SCAN's as relaxed, and those by extent count from form A. Directions and planes are in the conventional cell, and stand for their equivalents, which together may span more dimensions than one path does. All but the lowest had a lighter search, and so are upper bounds.", "r2SCAN_barriers_by_extent_of_travel_eV": {"within the (0 0 1) plane": 0.52, "in all three dimensions": 0.59}}, "path": {"about": "Structures and energies here are r²SCAN's as relaxed, before the final single points, and energies count from form A. A letter stands for all of a form's copies by symmetry, and a hop may be taken either way. Up to five of the lowest forms are listed, with those on the path. Other atoms than those named may lie well off their sites.", "forms": {"A": {"r2SCAN_energy_eV": 0.0, "is": "Li between the sites. Nearest to the guest are 4 As at 2.52 to 2.53 Å, 4 Ga at 2.99 Å and 2 In at 3.03 to 3.04 Å."}, "B": {"r2SCAN_energy_eV": 0.1, "is": "Li between the sites. Nearest to the guest are 4 As at 2.62 to 2.63 Å, 2 Ga at 3.01 Å and 4 In at 3.02 Å."}, "C": {"r2SCAN_energy_eV": 0.31, "is": "Li between the sites. Nearest to the guest are 2 Ga at 2.62 to 2.63 Å, 5 As at 2.73 to 2.92 Å, 2 In at 2.78 to 2.79 Å and 1 As at 3.17 Å."}}, "hops": [{"hop": 1, "between": ["A", "C"], "largest_moves": "Li by 2.5 Å", "r2SCAN_energies_along_it_eV": [0.0, 0.15, 0.41, 0.52, 0.41, 0.31], "is_the_highest": true}], "a_sequence_of_hops_that_repeats": [1, 1], "at_the_highest_saddle": "Nearest to the guest are 3 As at 2.43 to 2.46 Å, 2 Ga at 2.57 Å and 1 In at 2.66 Å."}, "r2SCAN_as_relaxed_by_sites_in_the_supercell_eV": {"64": 0.52, "144": 0.52, "64, for the larger cell's form and saddle": 0.52}, "structures": {"about": "The cells are the host's r²SCAN ones. The atoms are those within 4.5 Å of the guest, in Å from it, as r²SCAN relaxed them. The saddle needn't lie beside the lowest form.", "space_group": "P-4m2 (115)", "conventional_cell_ang": [[4.153, 0.0, 0.0], [0.0, 4.153, 0.0], [0.0, 0.0, 5.924]], "supercell_ang": [[12.458, 0.0, 11.847], [0.0, 12.458, 11.847], [0.0, -12.458, 11.847]], "lowest_form": ["Li 0.00 0.00 0.00", "As 0.00 2.10 -1.40", "As 2.11 -0.01 1.39", "As -2.11 0.00 1.39", "As 0.00 -2.11 -1.40", "Ga 2.11 2.11 0.00", "Ga 2.11 -2.12 -0.01", "Ga -2.12 2.11 -0.01", "Ga -2.12 -2.12 0.00", "In 0.00 -0.01 3.03", "In 0.00 0.00 -3.04"], "highest_saddle": ["Li 0.00 0.00 0.00", "As -0.99 0.00 2.21", "As 1.14 2.10 -0.61", "As 1.14 -2.10 -0.61", "Ga -1.00 2.21 0.86", "Ga -1.00 -2.21 0.86", "In 1.26 0.00 -2.35", "In -3.01 0.00 -2.17", "As -3.02 2.09 -0.57", "As -3.02 -2.09 -0.57", "As 3.20 0.00 2.14", "As -0.93 0.00 -3.79", "Ga 3.22 2.08 0.78", "Ga 3.22 -2.08 0.78", "In 1.14 0.00 3.76"]}, "warnings_in_any_run_including_those_set_aside": {"cutoff_below_recommended": "The cutoff of 420 eV is below the recommended 500 eV.", "neb_end_point": "The last end point is at least 0.304 eV higher than another geometry on the same side of the energy maximum, so the barrier from this end point is underestimated.", "lost_moment": "An atom or the cell lost its initial magnetic moment."}, "run_times": ["a first look at one charge, with several r²SCAN relaxations side by side, in our DFT code (65 atoms): 727 s on 16 vCPUs (AMD EPYC).", "a stretch of the search, which is many r²SCAN relaxations and elastic bands, in our DFT code, 3 runs (65 to 145 atoms): 2,150 to 6,447 s each on 16 vCPUs (AMD EPYC).", "r²SCAN single point, in our DFT code, 2 runs (65 atoms): 79 to 86 s each on 16 vCPUs (AMD EPYC).", "r²SCAN single point, at the higher cutoff and on the finer mesh, in our DFT code, 4 runs (145 atoms): 259 to 351 s each on 16 vCPUs (AMD EPYC).", "relaxations in r²SCAN and then in HSE06, in our DFT code, 2 runs (65 atoms): 393 to 402 s each on 16 vCPUs (AMD EPYC).", "elastic bands in r²SCAN and then in HSE06, with their ends' relaxations, in our DFT code, 2 runs (65 atoms): 1,195 to 1,324 s each on 16 vCPUs (AMD EPYC).", "HSE06 single point, in our DFT code (65 atoms): 319 s on 16 vCPUs (AMD EPYC).", "r²SCAN single points that test a closed shell against spin-polarised states, in our DFT code (145 atoms): 643 s on 16 vCPUs (Intel Xeon).", "r²SCAN and HSE06 single points that test a closed shell against spin-polarised states, in our DFT code, 2 runs (65 atoms): 2,017 to 2,111 s each on 16 vCPUs (AMD EPYC)."]}